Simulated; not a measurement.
{"property": "binding energies and charge levels of a defect pair", "host": "zinc-blende CdTe", "formula": "CdTe", "space_group": "F-43m", "defect": "In on a site of Cd next to In on a site of Cd", "symbol": "In_Cd–In_Cd", "method": "The defects' values and the gaps are calculated by DFT, and not measured. The main ones are the hybrid HSE06's, with r²SCAN's beside them where those were obtained. The program is the DFT code, a plane-wave PAW code, at 420 eV, with one mean-value k-point in each supercell. In every functional the cell is held at r²SCAN's lattice, and the host's sites and the distances between them are r²SCAN's. At each charge r²SCAN relaxed many starts in the small cell (sites, bonds made or broken, spins and random moves), and the best of those in the main cell. HSE06 then relaxed the best few at the charges that might be stable, with further starts where a carrier might settle on one atom. Charged cells have Kumagai and Oba's correction (Phys. Rev. B 89, 195205), by our own code, with the static permittivity. Band edges are the perfect crystal's in the same functional, a hybrid's from a coarse mesh plus r²SCAN's change to a fine one, and they aren't shifted to the measured gap. As a check of the size, r²SCAN's lowest structures were relaxed again in the large cell. There is no spin–orbit coupling, dispersion term or vibrational energy. Each run's spin is collinear and fixed. Open shells with no net spin were tried only on dangling bonds in a covalent crystal, or where some moments had turned over by themselves. Holes on separate anions were mostly tried only with parallel spins, so their net spin is undecided.", "known_error": "Against 60 measured levels of pairs, most of them in Si and none a deep one in an oxide, this method's HSE06 missed by 0.09 eV on average and by at most 0.42, so close levels or spins may be in the wrong order, and 14 of the 60 came out metastable or at or beyond a band's edge. Against 18 measured binding energies HSE06 missed by 0.21 eV on average and by at most 0.74, nearly always binding too strongly. Other functionals' values weren't checked against measurements. Levels in wide-gap oxides and nitrides are probably less sure, since they move with the share of exact exchange. The large cell moved about 95% of r²SCAN's levels and bindings by 0.09 eV or less, though it tends to move a layered host's further. Searching 61 defects again, with three times the random moves, found a lower state in HSE06 for 5 of them, by 0.2 to 0.5 eV, and at 7 of 183 stable charges.", "definitions": "The two parts are nearest neighbours of their kinds of site, and an interstitial lies beside its partner or on an atom beside it. A binding energy is the separate parts' energy less the pair's, so it's positive where they attract. At a fixed charge the parts share it in the cheapest way that their counted states allow, which may leave a hole (h⁺) or an electron (e⁻) to the crystal. At a given Fermi level each has its own stable charge, and electrons come and go at that level. A neutral defect is the lowest of its neutral state and its charged ones with their carriers given to the crystal, at the band's edge or self-trapped. Each charge has the lowest sites, shape and spin that were found for it, so a level may join states on unlike sites. Levels are thermodynamic. Stable charges, structures and unlabelled values are HSE06's. A level at or just beyond an edge is of a localised state, and may lie inside the real gap, above all where HSE06's is too narrow. Another functional's values are for the same charges, from its own valence band, and may lie outside its own gap. They're left out where no such state was obtained in it, or its lowest isn't counted. A state isn't counted if a carrier has over 30% of its weight spread on the far half of the atoms, so shallow, hydrogen-like levels are missing, and such a donor or acceptor shows as charged across the gap. Nor is one in which the host breaks down at an extreme charge, by joining its anions with more holes than the parts bring or by further atoms leaving their sites, though most that have a milder charge's shape do count, as do most pairs with v_O at +2. Such states weren't searched in full. A state's energy is its cell's less the perfect cell's, with its electrons exchanged at the valence band's top and no reservoir for its atoms. Its nearest atoms are in Å from its middle. An atom's moment is the spin in its share of the cell, which can be a neighbour's dangling bond's. A small v is a vacancy.", "notes_with_values_in_HSE06_unless_they_name_another_method": [], "band_gap_eV": {"HSE06": 1.51, "r2SCAN": 1.17}, "binding_energies": {"at_fixed_charge": [{"reaction": "In_Cd(+1) + In_Cd(+1) → In_Cd–In_Cd(+2)", "binding_eV": {"HSE06": -0.3, "r2SCAN": -0.29, "r2SCAN_in_the_large_cell": -0.3}}, {"reaction": "In_Cd(+1) + In_Cd(+1) + 2 e⁻ → In_Cd–In_Cd(0)", "binding_eV": {"HSE06": -0.23}}], "by_fermi_level_in_HSE06": [{"fermi_level": "the valence band's top", "reaction": "In_Cd(+1) + In_Cd(+1) → In_Cd–In_Cd(+2)", "binding_eV": {"HSE06": -0.3}}, {"fermi_level": "mid-gap", "reaction": "In_Cd(+1) + In_Cd(+1) → In_Cd–In_Cd(+2)", "binding_eV": {"HSE06": -0.3}}, {"fermi_level": "the conduction band's bottom", "reaction": "In_Cd(+1) + In_Cd(+1) + 2 e⁻ → In_Cd–In_Cd(0)", "binding_eV": {"HSE06": -0.23}}], "between_neutral_defects_in_HSE06": {"binding_eV": {"HSE06": -0.23}, "with_their_carriers_in_the_crystal": ["In_Cd(+1)"]}}, "stable_charges_in_HSE06": [2, 0], "charge_transition_levels": [{"transition": "(+2/0)", "above_valence_band_eV": {"HSE06": 1.48, "r2SCAN": 1.19, "r2SCAN_in_the_large_cell": 1.2}, "below_conduction_band_in_HSE06_eV": 0.04}], "levels_of_metastable_charges_between": [{"transition": "(+2/+1)", "above_valence_band_eV": {"HSE06": 1.48, "r2SCAN": 1.16, "r2SCAN_in_the_large_cell": 1.18}, "below_conduction_band_in_HSE06_eV": 0.03}, {"transition": "(+1/0)", "above_valence_band_eV": {"HSE06": 1.47, "r2SCAN": 1.22, "r2SCAN_in_the_large_cell": 1.21}, "below_conduction_band_in_HSE06_eV": 0.04}], "parts_alone": {"In_Cd": {"stable_charges_in_HSE06": [1], "charge_transition_levels": []}}, "states": [{"method": "HSE06", "charge": 2, "stable_for_fermi_levels_eV": [0.0, 1.48], "net_spin_μB": 0, "structure": "One In lies on a 4-fold site of Cd, with 4 Te at 2.81 to 2.87 Å. One In lies on a 4-fold site of Cd, with 4 Te at 2.81 to 2.87 Å. Those two atoms are 4.68 Å apart.", "energy_eV": {"HSE06": 5311.859}, "of_which_Kumagai_Oba_correction_eV": 0.359, "nearest_atoms": ["In -1.65 0.00 1.65", "In 1.65 0.00 -1.65", "Te -3.28 1.59 0.01", "Te 0.01 1.59 -3.28", "Te 3.28 1.59 -0.01", "Te -0.01 1.59 3.28", "Te -3.25 -1.67 3.26", "Te 3.25 -1.67 -3.25", "Te 0.00 -1.66 0.00"]}, {"method": "HSE06", "charge": 1, "stable_for_fermi_levels_eV": null, "net_spin_μB": 1, "structure": "One In lies on a 4-fold site of Cd, with 4 Te at 2.87 to 2.89 Å. One In lies on a 4-fold site of Cd, with 4 Te at 2.85 to 2.88 Å. Those two atoms are 4.84 Å apart. Its largest moments, in μB, are 0.14 on In and 0.11 on In.", "energy_eV": {"HSE06": 5313.343}, "of_which_Kumagai_Oba_correction_eV": 0.096}, {"method": "HSE06", "charge": 0, "stable_for_fermi_levels_eV": [1.48, 1.51], "net_spin_μB": 0, "structure": "One In lies between the sites, with 6 Te at 3.04 to 3.83 Å and 3 Cd at 3.32 Å. One In lies on a 4-fold site of Cd, with 4 Te at 2.77 to 2.84 Å. A 4-fold site of Cd is empty, 1.97 Å from the In and 4.55 Å from the In. Those two atoms are 6.28 Å apart.", "energy_eV": {"HSE06": 5314.813}, "of_which_Kumagai_Oba_correction_eV": 0, "nearest_atoms": ["In 0.78 -1.83 1.83", "In -0.42 2.53 -2.53", "Te -1.80 0.83 -0.82", "Te -1.98 4.20 -4.20", "Te 1.26 4.22 -0.98", "Te 1.26 0.98 -4.22", "Te 1.32 -2.39 -1.11", "Te 1.32 1.11 2.39", "Te -2.16 -2.38 2.38", "Cd -0.47 -4.01 4.00", "Cd 2.96 -0.58 4.01", "Cd 2.95 -4.01 0.58", "Te 1.28 -2.33 5.59", "Te 1.28 -5.59 2.33", "Te 4.54 -2.33 2.33"], "next_state_found": {"method": "HSE06", "higher_by_eV": {"HSE06": 0.09}, "net_spin_μB": 0, "structure": "One In lies on a 4-fold site of Cd, with 4 Te at 2.82 to 2.86 Å and 1 In at 3.35 Å. One In lies between the sites, with 4 Te at 3.00 to 3.85 Å, 1 In at 3.35 Å and 2 Cd at 3.35 Å. A 4-fold site of Cd is empty, 4.61 Å from the In and 1.87 Å from the In. Those two atoms are 3.35 Å apart."}}], "search": {"charges_tried": [-2, -1, 0, 1, 2, 3, 4], "r2SCAN_relaxations_in_the_small_cell": 268, "r2SCAN_relaxations_in_the_main_cell": 26, "HSE06_relaxations": 6}, "host_crystal": {"lattice": "relaxed in r²SCAN", "primitive_cell_Å": ["3.2787 -3.2787 0.0000", "-3.2787 0.0000 -3.2787", "3.2787 3.2787 0.0000"], "atoms_Å": ["Cd 0.0000 0.0000 0.0000", "Te 1.6394 -1.6394 -1.6393"], "static_permittivity_in_r2SCAN_xx_yy_zz": [10.7, 10.7, 10.7], "supercells": {"small": {"atoms": 64, "nearest_image_Å": 13.1}, "main": {"atoms": 216, "nearest_image_Å": 19.7, "matrix": [[-3, -6, -3], [-3, 0, 3], [-3, 0, -3]], "k_point": [0.23, -0.23, -0.25]}, "large": {"atoms": 304, "nearest_image_Å": 24.1}}}, "run_times": ["search of many r²SCAN relaxations, four at a time, in the small cell, 9 runs (64 atoms): 1,233 to 5,675 s each on 16 vCPUs (AMD EPYC).", "r²SCAN relaxation, in the main cell, 27 runs: 7 to 48 s each on one H100.", "HSE06 band edges, in the primitive cell (2 atoms): 16 s on 32 vCPUs (AMD EPYC).", "r²SCAN band edges, in the primitive cell, 2 runs (2 atoms): 8 to 29 s each on 32 vCPUs (AMD EPYC).", "HSE06 relaxation, in the main cell, 7 runs: 29 to 120 s each on one H100.", "r²SCAN relaxation, in the large cell, 4 runs: 12 to 34 s each on one H100."]}